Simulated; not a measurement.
{"formula": "Mn2Nb3VO12", "space_group": "Pc", "property": "effective masses", "method": {"name": "r²SCAN+U without spin–orbit coupling or phonons, as the bare bands' conductivity masses, averaged over each edge's carriers at 300 K", "program": "The DFT code and BoltzTraP2 26.3.1"}, "notes": ["A carrier's mass is the harmonic mean over directions.", "The distance to the next band is the least at one k-point, among the states within 0.1 eV of the edge.", "The masses are averaged over magnetic domains.", "A density-of-states mass is that of one band with both spins which would hold as many carriers.", "The moments are held in their order, which a real crystal may have lost at 300 K. Another order, even of nearly the same energy, can halve or double a heavy mass.", "Values are capped at 50 mₑ. A heavier mass is only rough, and the interpolation's noise can make it far too light.", "These masses can depend strongly on the U, and with the same U two codes differed by a quarter in one of our tests. Real carriers in such a crystal may hop as small polarons, which are left out.", "Coordinates of k are in the reciprocal axes of the conventional cell.", "The remaining notes are on the crystal's structure and ground state.", "In our tests on oxides of divalent Mn or Ni, the gap in r²SCAN with a U was mostly too narrow, by up to 1.8 eV.", "r²SCAN+U can choose the wrong magnetic order, or give one to a crystal that really has none."], "caution": "Some of these results are doubtful; see the notes after them.", "values": {"electron_mass_mₑ": 9.8, "electron_masses_by_direction_mₑ": {"along b": 4.9, "along c": 9.8, "along a": "over 50"}, "electron_density_of_states_mass_mₑ": 4.9, "effective_density_of_conduction_states_at_300_K_per_cm3": 2.7e+20, "conduction_bottom_at": "zone-boundary point k = (0.5, 0.5, 0)", "distance_to_the_next_conduction_band_of_its_spin_eV": 0.15, "distance_to_the_conduction_bottom_of_the_other_spin_eV": 0.33, "hole_mass_mₑ": 18, "hole_masses_by_direction_mₑ": {"along c": 9.3, "along b": 29, "along a": 34}, "hole_density_of_states_mass_mₑ": 9.6, "effective_density_of_valence_states_at_300_K_per_cm3": 7.5e+20, "valence_top_at": "zone-boundary point k = (0.5, 0, −0.5)", "distance_to_the_next_valence_band_of_its_spin_eV": 0.1, "distance_to_the_valence_top_of_the_other_spin_eV": 0.01}, "structure": {"cell": {"a": 14.296, "b": 5.731, "c": 5.009, "beta": 90.3}, "sites": [["Mn", "2a", 0, 0.1811, 0], ["Mn", "2a", 0.4871, 0.3173, 0.4928], ["Nb", "2a", 0.322, 0.1892, 0.9837], ["Nb", "2a", 0.6542, 0.1863, 1.0027], ["Nb", "2a", 0.8341, 0.3136, 0.5057], ["V", "2a", 0.1526, 0.3258, 0.4946], ["O", "2a", 0.0788, 0.1333, 0.3556], ["O", "2a", 0.0913, 0.4016, 0.7906], ["O", "2a", 0.2305, 0.3731, 0.1659], ["O", "2a", 0.2394, 0.1388, 0.6437], ["O", "2a", 0.3871, 0.0957, 0.2998], ["O", "2a", 0.4057, 0.3878, 0.838], ["O", "2a", 0.5727, 0.3861, 0.1516], ["O", "2a", 0.5903, 0.0991, 0.681], ["O", "2a", 0.7392, 0.1247, 0.3301], ["O", "2a", 0.7503, 0.376, 0.83], ["O", "2a", 0.8984, 0.3999, 0.1851], ["O", "2a", 0.9166, 0.1125, 0.6572]], "relaxed_in": "r²SCAN+U (U = 1.7 eV on Mn and 1 eV on V)", "starting_structure": "a calculated one from the Open Quantum Materials Database"}, "ground_state": {"method": "r²SCAN+U", "program": "dft", "energy_above_hull_meV_per_atom": 9, "magnetic_order": "ferrimagnetic", "kind_of_order_is_decided_in_this_method": false}, "notes_on_the_results": {"notes": ["Electrons, whose edge lies at the zone-boundary point k = (0.5, 0.5, 0): 4.87 mₑ along b, 9.80 along c and 7100 along a, with a harmonic mean of 9.76. Their density-of-states mass, that of one band with both spins which would hold as many carriers as all their valleys do, is 4.92 mₑ. At the edge's own wavevector, the next band of its spin lies 0.27 eV higher. Among the states within 0.1 eV of the edge, that vertical distance falls to about 0.15 eV. The other spin's edge lies about 0.33 eV higher.", "The gap of these bands, 1.27 eV, is well under HSE06's, 2.12, but HSE06 can overstate the gaps of such compounds, so either may be the nearer.", "The remaining notes are on the crystal's structure and ground state.", "The magnetic order is undecided, since the lowest states are too close to rank with confidence.", "The gap depends on the order: in r²SCAN+U and on the same k-points, another state, with opposed spins and no net moment, has a gap that is 0.10 eV narrower."], "on_the_method": {"known_error": "We have no test on magnets or on bands as narrow as its electrons' and holes', whose masses depend strongly on the functional and the U, and whose real carriers often hop as small polarons."}}, "run_times": {"this_property": ["r²SCAN+U single point with band energies, 8 runs (36 atoms, 100 k-points, spin-polarised): from 2.9 min (bands at 62 k-points) to 5.3 min (bands at 148 k-points) on 16 vCPUs, summing to 30 min.", "BoltzTraP2, band interpolation and Boltzmann transport (36 atoms, 13 bands, 370 irreducible k-points): 6 s on 4 vCPUs (AMD EPYC).", "Together these used 8.0 vCPU-hours."]}}